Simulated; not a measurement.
{"formula": "Ba2TiNbS6", "space_group": "R-3m", "property": "refractive index and optical absorption", "method": {"name": "r²SCAN by independent particles, moved to HSE06's gap, without excitons, local fields, phonons or spin–orbit coupling", "program": "dft", "known_error": "In our tests on 54 crystals with direct gaps over 1.2 eV, it missed the refractive index measured below the gap by 3% on average, while Abbe numbers were about a quarter too high, and absorption near the edge was often only half the measured."}, "notes": ["Coordinates of k are in the reciprocal axes of the conventional cell."], "caution": "Some of these results are doubtful; see the notes after them.", "values": {"refractive_index_at_long_wavelengths": 3.67, "electronic_permittivity": 13.4, "refractive_index_at_589_nm": 3.01, "refractive_index_at_589_nm_by_polarisation": {"across c": 3.12, "along c": 2.77}, "birefringence_at_long_wavelengths": 0.823, "birefringence_at_589_nm": 0.353, "abbe_number": null, "onset_of_direct_absorption_at_1_per_μm_eV": 0.82, "onset_above_band_gap_eV": 0.31, "onset_of_direct_absorption_at_10_per_μm_eV": 0.86, "direct_absorption_at_589_nm_per_μm": 25, "efficiency_of_an_ideal_solar_cell_0.5_μm_thick_by_direct_absorption_percent": 12.2}, "structure": {"cell": {"a": 6.875, "c": 34.123}, "sites": [["Ba", "6c", 0, 0, 0.1226], ["Ba", "6c", 0, 0, 0.2938], ["Ti", "6c", 0, 0, 0.4187], ["Nb", "3a", 0, 0, 0], ["Nb", "3b", 0, 0, 0.5], ["S", "18h", 0.1656, 0.8344, 0.2095], ["S", "18h", 0.1661, 0.8339, 0.6256]], "relaxed_in": "r²SCAN", "starting_structure": "a calculated one from the Alexandria database"}, "ground_state": {"method": "r²SCAN", "program": "dft", "energy_above_hull_meV_per_atom": 27, "magnetic_order": "none"}, "notes_on_the_results": {"notes": ["Every transition is moved up by 0.35 eV, which makes the least direct gap 0.82 eV, as in HSE06. The band gap in HSE06 is 0.51 eV, and without phonons nothing is absorbed between the two.", "The transition across r²SCAN's least direct gap, at a point near k = (0.25, 0, 1.25), is weak: its Kane energy 2|p|²/m is 0.27 eV, as a mean over polarisations (0.08 across c and 0.66 along c). The first transition at that point whose mean Kane energy is 1 eV or more lies 2.68 eV higher. But absorption is strong just above that gap, so the transition across the least direct gap doesn't describe the edge.", "Up to 8 eV, the mean ε₂, smoothed by 0.1 eV, has peaks of 9.0 at 1.0 eV, 11 at 2.7 eV and 8.2 at 6.2 eV.", "Light of 589 nm lies above the direct gap, so the index there is the real part of a complex one, which we haven't tested and which can change fast with the wavelength. The mean index rises by 0.1560 from 656 to 486 nm, for an Abbe number of 12.9, which doesn't count, since the crystal absorbs at or near those wavelengths.", "Sunlight (AM1.5G) offers 66.4 mA/cm² above the band gap of 0.51 eV, of which a film 500 nm thick on a mirror, with no reflection at its front, absorbs 53.1 by direct transitions. With only the radiative loss of a perfect absorber with that gap, a film's efficiency would be 12.2%.", "The onsets share the error of HSE06's gap. In our tests on 27 semiconductors to which it gave under 1 eV, HSE06 missed the measured gap by 0.2 eV on average.", "The remaining notes are on the crystal's structure and ground state.", "Another structure of this formula, one from our own calculations in space group P-3m1, lies 27 meV per atom below the crystal.", "In r²SCAN, a gap as narrow as this crystal's is often half the real one, or less."]}, "run_times": {"this_property": ["HSE06 single point with band energies, 3 runs (20 atoms, 32 k-points): from 37 s (bands at 2 k-points) to 65 s (bands at 11 k-points) on 16 vCPUs, summing to 2.6 min.", "HSE06 single point (20 atoms, 32 k-points): 21 s on 16 vCPUs (AMD EPYC).", "r²SCAN single point with independent-particle optics (20 atoms, 75 k-points, 208 bands, k·p interpolation between the k-points): 82 s on 4 vCPUs (AMD EPYC).", "r²SCAN single point with independent-particle optics (20 atoms, 75 k-points, 1 k-point for the optics, 65 empty bands): 31 s on 4 vCPUs (AMD EPYC).", "Together these used 54 vCPU-minutes."]}}